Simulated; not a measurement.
{"formula": "La3Pd5Ge", "space_group": "Imma", "property": "Bader charges", "method": {"name": "r²SCAN, with Bader's analysis of the density", "program": "our DFT code", "known_error": "In our tests on over 100 crystals, our DFT code's and VASP's mean charges of an element differed by 0.01 e in the median, and by about 0.3 e at most, in perchlorates, where our DFT code's match a calculation with all the electrons."}, "notes": ["Sites are numbered by element in the order of the structure's list, and are given only where an element's atoms differ by 0.05 e or more.", "A Bader charge is not an oxidation state: in a salt it's usually smaller, and in an alloy it also counts how the atoms share the space.", "Our own script averages the atoms' charges, and gives any maximum of the density on a bond between two like atoms of a non-metal or metalloid to those atoms.", "Electrons between the atoms, as in an electride, count as an atom's unless the density has a maximum there."], "structure": {"cell": {"a": 7.433, "b": 13.37, "c": 7.744}, "sites": [["La", "4e", 0, 0.25, 0.6289], ["La", "8h", 0, 0.0506, 0.2686], ["Pd", "4c", 0.25, 0.25, 0.25], ["Pd", "16j", 0.2031, 0.1027, 0.9355], ["Ge", "4e", 0, 0.25, 0.0293]], "relaxed_in": "r²SCAN", "starting_structure": "a calculated one from the Open Quantum Materials Database"}, "values": {"mean_charges_e": {"La": 1.49, "Pd": -0.88, "Ge": -0.09}, "charges_of_unlike_sites_e": {"Pd1": -0.78, "Pd2": -0.9}, "mean_basin_volumes_Å3": {"La": 21.4, "Pd": 22.4, "Ge": 16.2}}, "ground_state": {"method": "r²SCAN", "program": "our DFT code", "energy_above_hull_meV_per_atom": 27, "magnetic_order": "none"}, "run_times": {"this_property": ["Our DFT code, r²SCAN single point with Bader charges (18 atoms, 245 k-points): 25 s on 16 vCPUs (Intel Xeon)."]}}